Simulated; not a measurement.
{"formula": "ZnSeO3", "space_group": "Pbca", "property": "formation and cohesive energy", "units": {"formation energy": "eV per atom", "cohesive energy": "eV per atom"}, "notes": ["The measured volume is a single paper's, mostly at room temperature, and other papers' can differ from it by 1 or 2%.", "These energies are for 0 K, without zero-point motion, and without spin–orbit coupling unless their method names it.", "The starting structure is a measured one from the Crystallography Open Database, with 40 atoms in the primitive cell.", "A method without structure_from relaxed the crystal itself. Its time sums all of its runs on this crystal, with any search of magnetic orders. A method with structure_from starts from that ground state, whose runs its time leaves out, and so does one with relaxed_again_from, which then relaxes the crystal by its own method. Runs on elements and free atoms, which many crystals share, are mostly left out too. Machines differ, so like runs' times can differ severalfold. K-points are counted before symmetry."], "calculated": {"learned potentials": [{"method": "MACE-MPA-0 (a learned potential that was trained on PBE), at its own relaxed structure and not DFT's", "program": "UPET 0.3.1; MACE 0.3.16; ASE 3.30", "values": {"formation energy": -1.032}, "vCPU_hours": 0.64, "longest_run": "The learned potentials MACE-MPA-0, PET-MAD, PET-OMat and PET-OMATPES, relaxation in each (40 atoms): 69 s on 4 vCPUs (AMD EPYC)", "time_is_shared_with": ["PET-MAD", "PET-OMATPES", "PET-OMat"]}, {"method": "PET-MAD (a learned potential that was trained on r²SCAN), at its own relaxed structure and not DFT's", "program": "UPET 0.3.1; MACE 0.3.16; ASE 3.30", "values": {"formation energy": -1.205}, "vCPU_hours": 0.64, "longest_run": "The learned potentials MACE-MPA-0, PET-MAD, PET-OMat and PET-OMATPES, relaxation in each (40 atoms): 69 s on 4 vCPUs (AMD EPYC)", "time_is_shared_with": ["PET-OMATPES", "PET-OMat", "MACE-MPA-0"]}, {"method": "PET-OMat (a learned potential that was trained on PBE), at its own relaxed structure and not DFT's", "program": "UPET 0.3.1; MACE 0.3.16; ASE 3.30", "values": {"formation energy": -1.075}, "vCPU_hours": 0.64, "longest_run": "The learned potentials MACE-MPA-0, PET-MAD, PET-OMat and PET-OMATPES, relaxation in each (40 atoms): 69 s on 4 vCPUs (AMD EPYC)", "time_is_shared_with": ["PET-MAD", "PET-OMATPES", "MACE-MPA-0"]}, {"method": "PET-OMATPES (a learned potential that was trained on r²SCAN), at its own relaxed structure and not DFT's", "program": "UPET 0.3.1; MACE 0.3.16; ASE 3.30", "values": {"formation energy": -1.179}, "vCPU_hours": 0.64, "longest_run": "The learned potentials MACE-MPA-0, PET-MAD, PET-OMat and PET-OMATPES, relaxation in each (40 atoms): 69 s on 4 vCPUs (AMD EPYC)", "time_is_shared_with": ["PET-MAD", "PET-OMat", "MACE-MPA-0"]}], "the local density approximation": [{"method": "LDA", "program": "our DFT code", "notes": ["Its PAW files were made for PBE, and in tests two programs' LDA formation energies typically differed by 0.01 eV per atom, and by 0.02 in oxides."], "values": {"formation energy": -1.335}, "volume_above_measured_percent": -5.6, "vCPU_hours": 0.41, "longest_run": "Our DFT code, LDA single point (40 atoms, 16 k-points, spin-polarised): 61 s on 4 vCPUs (Intel Xeon)"}], "GGAs": [{"method": "BLYP", "program": "our DFT code", "values": {"formation energy": -1.077}, "volume_above_measured_percent": 24.4, "vCPU_hours": 0.57, "longest_run": "Our DFT code, BLYP single point (40 atoms, 18 k-points, spin-polarised): 60 s on 4 vCPUs (Intel Xeon)"}, {"method": "PBE", "program": "VASP 6.6.1", "values": {"formation energy": -1.066}, "volume_above_measured_percent": 7.9}, {"method": "PBE", "program": "our DFT code", "values": {"formation energy": -1.07}, "volume_above_measured_percent": 7.9, "vCPU_hours": 0.38, "longest_run": "Our DFT code, PBE single point (40 atoms, 18 k-points, spin-polarised): 59 s on 4 vCPUs (Intel Xeon)"}, {"method": "PBEsol", "program": "our DFT code", "values": {"formation energy": -1.132}, "volume_above_measured_percent": 0.3, "vCPU_hours": 0.34, "longest_run": "Our DFT code, PBEsol single point (40 atoms, 18 k-points, spin-polarised): 59 s on 4 vCPUs (Intel Xeon)"}, {"method": "PBEsol", "program": "VASP 6.6.1", "values": {"formation energy": -1.13}, "volume_above_measured_percent": 0.4}, {"method": "revPBE", "program": "our DFT code", "caution": "Some of these results are doubtful; see the notes after them.", "values": {"formation energy": -0.952}, "volume_above_measured_percent": 28.7, "vCPU_hours": 0.53, "longest_run": "Our DFT code, revPBE single point (40 atoms, 18 k-points, spin-polarised): 60 s on 4 vCPUs (Intel Xeon)", "notes_on_the_results": {"notes": ["Its relaxation moved far from the starting structure, so its bonding may differ from the real crystal's."]}}, {"method": "RPBE", "program": "our DFT code", "caution": "Some of these results are doubtful; see the notes after them.", "values": {"formation energy": -0.954}, "volume_above_measured_percent": 32.2, "vCPU_hours": 0.63, "longest_run": "Our DFT code, RPBE single point (40 atoms, 18 k-points, spin-polarised): 59 s on 4 vCPUs (Intel Xeon)", "notes_on_the_results": {"notes": ["Its relaxation moved far from the starting structure, so its bonding may differ from the real crystal's."]}}], "GGAs with dispersion forces": [{"method": "BEEF-vdW", "program": "VASP 6.6.1", "values": {"formation energy": -1.067}, "volume_above_measured_percent": 9.5}, {"method": "optB86b-vdW", "program": "VASP 6.6.1", "values": {"formation energy": -1.17}, "volume_above_measured_percent": 0.2}, {"method": "optB88-vdW", "program": "VASP 6.6.1", "values": {"formation energy": -1.21}, "volume_above_measured_percent": 1.3}, {"method": "PBE+D3", "program": "our DFT code", "values": {"formation energy": -1.092}, "volume_above_measured_percent": 1.4, "vCPU_hours": 0.34, "longest_run": "Our DFT code, PBE+D3 single point (40 atoms, 18 k-points, spin-polarised): 58 s on 4 vCPUs (Intel Xeon)"}, {"method": "rev-vdW-DF2", "program": "VASP 6.6.1", "values": {"formation energy": -1.161}, "volume_above_measured_percent": 1.0}, {"method": "revPBE+D3", "program": "our DFT code", "values": {"formation energy": -0.997}, "volume_above_measured_percent": 0.6, "vCPU_hours": 0.45, "longest_run": "Our DFT code, revPBE+D3 single point (40 atoms, 18 k-points, spin-polarised): 59 s on 4 vCPUs (Intel Xeon)"}, {"method": "rVV10", "program": "VASP 6.6.1", "values": {"formation energy": -1.176}, "volume_above_measured_percent": 2.8}, {"method": "vdW-DF-cx", "program": "VASP 6.6.1", "values": {"formation energy": -1.126}, "volume_above_measured_percent": -0.8}, {"method": "vdW-DF2", "program": "VASP 6.6.1", "values": {"formation energy": -1.192}, "volume_above_measured_percent": 9.8}, {"method": "vdW-DF3-opt2", "program": "VASP 6.6.1", "values": {"formation energy": -1.19}, "volume_above_measured_percent": -0.1}, {"method": "BEEF-vdW, with its ensemble's spread", "program": "VASP 6.6.1", "relaxed_again_from": "r²SCAN", "uncertainty_of_the_calculation": {"formation energy": 0.16}, "values": {"formation energy": -1.067}}], "meta-GGAs": [{"method": "LAK", "program": "VASP 6.6.1", "values": {"formation energy": -1.273}, "volume_above_measured_percent": 3.3}, {"method": "MS2", "program": "VASP 6.6.1", "values": {"formation energy": -1.093}, "volume_above_measured_percent": 1.0}, {"method": "revTPSS", "program": "VASP 6.6.1", "notes": ["In our tests this functional took one or more elements, which it isn't run on, to energies that seem too low by over 0.1 eV per atom. A compound could do the same."], "values": {"formation energy": -1.03}, "volume_above_measured_percent": 3.0}, {"method": "r²SCAN", "program": "our DFT code", "values": {"formation energy": -1.193, "cohesive energy": 3.7}, "volume_above_measured_percent": 0.8, "vCPU_hours": 0.47, "longest_run": "Our DFT code, r²SCAN single point with band energies (40 atoms, 18 k-points, bands at 32 k-points): 21 s on 16 vCPUs (Intel Xeon)"}, {"method": "r²SCAN", "program": "VASP 6.6.1", "values": {"formation energy": -1.195, "cohesive energy": 3.68}, "volume_above_measured_percent": 1.0}, {"method": "r²SCAN+D3", "program": "our DFT code", "values": {"formation energy": -1.208}, "volume_above_measured_percent": -1.4, "vCPU_hours": 0.52, "longest_run": "Our DFT code, r²SCAN+D3 single point with band energies (40 atoms, 18 k-points, bands at 60 k-points): 26 s on 16 vCPUs (AMD EPYC)"}, {"method": "r²SCAN+D4", "program": "our DFT code", "values": {"formation energy": -1.228}, "volume_above_measured_percent": -1.3, "vCPU_hours": 0.51, "longest_run": "Our DFT code, r²SCAN+D4 single point (40 atoms, 72 k-points): 27 s on 16 vCPUs (AMD EPYC)"}, {"method": "r²SCAN+rVV10", "program": "our DFT code", "values": {"formation energy": -1.234, "cohesive energy": 3.82}, "volume_above_measured_percent": -1.9, "vCPU_hours": 0.4, "longest_run": "Our DFT code, r²SCAN+rVV10 single point with band energies (40 atoms, 18 k-points, bands at 60 k-points): 20 s on 16 vCPUs (AMD EPYC)"}, {"method": "SCAN", "program": "VASP 6.6.1", "values": {"formation energy": -1.213}, "volume_above_measured_percent": -0.3}], "hybrid functionals": [{"method": "B3LYP", "program": "our DFT code", "values": {"formation energy": -1.154}, "volume_above_measured_percent": 10.5, "vCPU_hours": 1.8, "longest_run": "Our DFT code, B3LYP relaxation (40 atoms, 8 k-points, 8 steps): 3.9 min on 16 vCPUs (Intel Xeon)"}, {"method": "HSE06", "program": "our DFT code", "values": {"formation energy": -1.121}, "volume_above_measured_percent": 4.0, "vCPU_hours": 1.2, "longest_run": "Our DFT code, HSE06 relaxation (40 atoms, 8 k-points, 6 steps): 86 s on 16 vCPUs (AMD EPYC)"}, {"method": "HSE06", "program": "VASP 6.6.1", "values": {"formation energy": -1.114}, "volume_above_measured_percent": 3.1}, {"method": "HSE06+D3", "program": "our DFT code", "values": {"formation energy": -1.138}, "volume_above_measured_percent": -1.7, "vCPU_hours": 1.1, "longest_run": "Our DFT code, HSE06+D3 relaxation (40 atoms, 8 k-points, 6 steps): 89 s on 16 vCPUs (AMD EPYC)"}, {"method": "HSEsol", "program": "our DFT code", "values": {"formation energy": -1.183}, "volume_above_measured_percent": -1.1, "vCPU_hours": 4.8, "longest_run": "Our DFT code, HSEsol single point with band energies (40 atoms, 12 k-points, bands at 3 k-points): 8.6 min on 16 vCPUs (Intel Xeon)"}, {"method": "PBE0", "program": "our DFT code", "values": {"formation energy": -1.126}, "volume_above_measured_percent": 3.7, "vCPU_hours": 1.3, "longest_run": "Our DFT code, PBE0 relaxation (40 atoms, 8 k-points, 6 steps): 1.8 min on 16 vCPUs (AMD EPYC)"}, {"method": "r²SCAN0", "program": "our DFT code", "values": {"formation energy": -1.215}, "volume_above_measured_percent": -0.4, "vCPU_hours": 2.4, "longest_run": "Our DFT code, r²SCAN0 relaxation (40 atoms, 8 k-points, 7 steps): 3.7 min on 16 vCPUs (Intel Xeon)"}, {"method": "r²SCANh", "program": "our DFT code", "values": {"formation energy": -1.201}, "volume_above_measured_percent": 0.2, "vCPU_hours": 1.0, "longest_run": "Our DFT code, r²SCAN single point with band energies (40 atoms, 18 k-points, bands at 60 k-points): 77 s on 4 vCPUs (Intel Xeon 6975P-C)"}]}, "without_a_value": [{"methods": ["AM05 in VASP"], "why": "It ran, and gave no value of this that we count. Its report says: Elemental O couldn't be calculated in AM05, so there is no formation energy."}, {"methods": ["r²SCAN in ABINIT"]}, {"methods": ["r²SCAN-L in VASP"], "why": "Our set-up doesn't run it."}, {"methods": ["OFR2 in VASP"], "why": "Our set-up doesn't run it."}, {"methods": ["AFQMC on cohesion, on r²SCAN in our DFT code"], "why": "Our set-up doesn't run it: Its cell has over 96 electrons to be walked, which is too many for the memory that a run is given here, in the larger basis that a cohesive energy needs."}, {"methods": ["diffusion Monte Carlo on cohesion, on r²SCAN in our DFT code"], "why": "Our set-up doesn't run it: Diffusion Monte Carlo in the larger supercell of this crystal could outlast the 20 hours that a run is given here."}, {"methods": ["the RPA on formation and cohesion, on r²SCAN in our DFT code"], "why": "Our set-up doesn't run it: For the cell of this crystal, with 40 atoms in 540 Å³, one of the RPA's runs could outlast the 20 hours on 32 vCPUs that a run is given here. The time also goes by a cell's electrons and its symmetry."}]}